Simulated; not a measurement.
{"formula": "Nb3MoIr4", "space_group": "Pmmm", "property": "electric field gradients and quadrupole couplings", "method": {"name": "r²SCAN", "program": "dft", "known_error": "These runs use's own PAW data, which differ from the ground state's."}, "notes": ["The gradients are for atoms at rest. Vzz is the tensor's principal value of largest size. A coupling is the size of eQVzz/h, for the isotope's tabulated quadrupole moment Q (Stone, IAEA, INDC(NDS)-0833, 2021). A site's number counts its element's sites in the structure's order.", "Spin–orbit coupling is left out, which can move the gradients at and beside Ir. In our tests it moved some heavy elements' by next to nothing, and Bi's in Bi₂Se₃ by over half."], "caution": "Some of these results are doubtful; see the notes after them.", "structure": {"cell": {"a": 3.884, "b": 3.986, "c": 8.051}, "sites": [["Nb", "1a", 0, 0, 0], ["Nb", "2r", 0, 0.5, 0.2629], ["Mo", "1c", 0, 0, 0.5], ["Ir", "1f", 0.5, 0.5, 0], ["Ir", "1h", 0.5, 0.5, 0.5], ["Ir", "2s", 0.5, 0, 0.2533]], "relaxed_in": "r²SCAN", "starting_structure": "a calculated one from the Alexandria database"}, "values": {"sites": {"Nb1": {"Vzz_1e21_V_per_m2": 1.78, "asymmetry": 0.78, "isotope": "93Nb", "quadrupole_coupling_size_MHz": 13.8, "highest_NQR_line_MHz": 2.18}, "Nb2": {"Vzz_1e21_V_per_m2": -0.29, "asymmetry": 0.94, "isotope": "93Nb", "quadrupole_coupling_size_MHz": 2.22, "highest_NQR_line_MHz": 0.342}, "Mo": {"Vzz_1e21_V_per_m2": -1.49, "asymmetry": 0.15, "isotope": "95Mo", "quadrupole_coupling_size_MHz": 0.791, "highest_NQR_line_MHz": 0.236}, "Ir1": {"Vzz_1e21_V_per_m2": 7.1, "asymmetry": 0.25, "Vzz_axis": "along a", "isotope": "191Ir", "quadrupole_coupling_size_MHz": 140, "highest_NQR_line_MHz": 70.8}, "Ir2": {"Vzz_1e21_V_per_m2": -1.68, "asymmetry": 0.69, "Vzz_axis": "along b", "isotope": "191Ir", "quadrupole_coupling_size_MHz": 33.2, "highest_NQR_line_MHz": 17.8}, "Ir3": {"Vzz_1e21_V_per_m2": 2.86, "asymmetry": 0.54, "Vzz_axis": "along a", "isotope": "191Ir", "quadrupole_coupling_size_MHz": 56.5, "highest_NQR_line_MHz": 29.6}}}, "ground_state": {"method": "r²SCAN", "program": "dft", "energy_above_hull_meV_per_atom": 5, "magnetic_order": "none"}, "notes_on_the_results": {"notes": ["At Ir2, a coarser mesh of k-points changes the gradient by 14%.", "By Löwdin's projections in the DFT code, Ir1's d orbitals hold 7.91 electrons, and dxy + dx²−y² − (dxz + dyz)/2 − dz² is 0.00, with z along the axis of Vzz; Ir2's d orbitals hold 7.88 electrons, and dxy + dx²−y² − (dxz + dyz)/2 − dz² is 0.00, with z along the axis of Vzz; Ir3's d orbitals hold 7.89 electrons, and dxy + dx²−y² − (dxz + dyz)/2 − dz² is 0.00, with z along the axis of Vzz. These counts move charge from anions to cations, so they compare only between sites with like neighbours, and to about 0.03 electron. A positive imbalance makes Vzz more positive, but uneven p orbitals, which aren't counted, often outweigh it.", "The gradient at Ir1, Ir2 and Ir3 is less sure than the known error says.", "At Nb1, Nb2 and Mo, a coarser mesh of k-points may change the gradient by up to a quarter, or by 0.04 × 10²¹ V/m² where it is small.", "Where the asymmetry is near 1, Vzz's sign and axis say little."]}, "run_times": {"this_property": ["r²SCAN single point with electric field gradients (8 atoms, 3,150 k-points): 72 s on 4 vCPUs (Intel Xeon).", "r²SCAN single point with electric field gradients on a coarser k-mesh as a check (8 atoms, 1,408 k-points): 94 s on 4 vCPUs (Intel Xeon).", "r²SCAN single point (8 atoms, 700 k-points): 30 s on 4 vCPUs (AMD EPYC).", "Together these used 13 vCPU-minutes."]}}